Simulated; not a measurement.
{"formula": "Ag5I4Cl", "space_group": "R3m", "property": "relaxed structure and formation energy", "method": {"name": "r²SCAN+rVV10", "program": "our DFT code"}, "notes": ["A learned potential took the relaxation's first steps, and DFT finished it. No distortion of lower symmetry was looked for, except any that an order of spins or orbitals brings, so the crystal may be unstable against one.", "The values with spin–orbit coupling rest on a further run, with no atom moved. All the others leave it out. In our tests on six compounds, our DFT code and VASP differed by 0.01 eV per atom on average in the coupling's effect on the formation energy.", "The hull is built from a list of measured and predicted phases of these elements, in the same method. Most of those were relaxed by a learned potential and then loosely by DFT, which in a few left the potential's cell as it was.", "In our tests the cohesive energies of 22 transition metals missed by 0.4 eV per atom on average, and a compound carries its elements' errors in proportion.", "A label such as Ag1 counts that element's sites, in the structure's order.", "The formation energy is relative to fcc Ag, solid I₂ and Cl₂ molecules.", "Our list of phases has no other structure of this formula, so none was compared.", "r²SCAN+rVV10 puts Cu's and Ag's filled d levels too high, so such a compound's gap is typically 1 to 2 eV too narrow, and can close.", "With spin–orbit coupling a gap in r²SCAN+rVV10 is usually too narrow, so it needn't be nearer the real one than the gap without."], "structure": {"cell": {"a": 4.538, "c": 55.105}, "sites": [["Ag", "3a", 0, 0, 0], ["Ag", "3a", 0, 0, 0.1942], ["Ag", "3a", 0, 0, 0.402], ["Ag", "3a", 0, 0, 0.5971], ["Ag", "3a", 0, 0, 0.7907], ["I", "3a", 0, 0, 0.051], ["I", "3a", 0, 0, 0.2451], ["I", "3a", 0, 0, 0.6481], ["I", "3a", 0, 0, 0.8422], ["Cl", "3a", 0, 0, 0.4487]], "relaxed_in": "r²SCAN+rVV10", "before_relaxation": {"source": "a calculated one from the Alexandria database", "space_group": "R3m", "cell": {"a": 4.611, "c": 56.184}, "sites": [["Ag", "3a", 0, 0, 0], ["Ag", "3a", 0, 0, 0.1952], ["Ag", "3a", 0, 0, 0.4015], ["Ag", "3a", 0, 0, 0.5976], ["Ag", "3a", 0, 0, 0.7931], ["I", "3a", 0, 0, 0.0508], ["I", "3a", 0, 0, 0.246], ["I", "3a", 0, 0, 0.6484], ["I", "3a", 0, 0, 0.8437], ["Cl", "3a", 0, 0, 0.4484]]}}, "values": {"formation_energy_eV_per_atom": -0.304, "energy_above_hull_meV_per_atom": 45, "cohesive_energy_eV_per_atom": 2.6, "band_gap_eV": 1.42, "gap_is_direct": true, "least_direct_gap_eV": 1.42, "density_g_per_cm3": 5.49, "volume_Å3_per_atom": 32.76, "magnetic_order": "none", "formation_energy_with_spin_orbit_eV_per_atom": -0.291, "band_gap_with_spin_orbit_eV": 1.2, "least_direct_gap_with_spin_orbit_eV": 1.2, "dimensions_of_bonding": 3, "is_polar": true, "nearest_neighbours_Å": {"Ag–Cl": 2.58, "Ag–I": 2.8}, "neighbours": {"Ag1, Ag2 and Ag4": "4 I at 2.81 Å [AgI₄ tetrahedron]", "Ag3": "1 Cl at 2.58 Å and 3 I at 2.80 Å [AgClI₃ tetrahedron]", "Ag5": "3 Cl at 2.66 Å and 1 I at 2.84 Å [AgCl₃I, with angles of 100 and 117°]", "I1, I2, I3 and I4": "4 Ag at 2.80 to 2.84 Å", "Cl": "4 Ag (1 at 2.58 and 3 at 2.66 Å)"}, "lowest_mixture_of_other_formulas": [{"formula": "AgI", "space_group": "P6_3mc", "share_of_atoms": 0.8, "formation_energy_eV_per_atom": -0.269, "structure_is_from": "the Materials Project"}, {"formula": "AgCl", "space_group": "Fm-3m", "share_of_atoms": 0.2, "formation_energy_eV_per_atom": -0.673, "structure_is_from": "the Materials Project"}], "energy_above_that_mixture_meV_per_atom": 45}, "notes_on_the_results": {"notes": ["Through their 4 I, Ag1, Ag2 and Ag4 each share corners with 12 Ag (Ag–I–Ag 107 to 111°). Through its 3 I and 1 Cl, Ag3 shares corners with 12 Ag (Ag–Cl/I–Ag 100 to 110°). Through its 1 I and 3 Cl, Ag5 shares corners with 12 Ag (Ag–Cl/I–Ag 100 to 117°).", "The relaxed crystal is itself among the listed phases, one from Alexandria.", "No moments survive from a start with parallel spins.", "The band gap is direct, at Γ."], "on_the_method": {"known_error": "On compounds with a large volume per atom in our tests, it missed measured formation enthalpies by 0.06 eV per atom and volumes by 1.7% on average. Its competing phases and elements may have used any of our builds. Put on one zero, their energies agreed within 0.13 meV per atom in nine of ten, but about one magnetic run in fifty ended in another state."}}, "run_times": {"relaxation_and_ground_state": ["The learned potential PET-MAD, first guess at the structure, which DFT may not use (10 atoms): 12 s on 4 vCPUs (AMD EPYC).", "Our DFT code, r²SCAN+rVV10 single point, 3 runs (10 atoms): from 5 s (25 k-points) to 30 s (128 k-points) on 4 vCPUs, summing to 42 s.", "Our DFT code, r²SCAN+rVV10 relaxation (10 atoms, 25 k-points, 4 steps): 17 s on 4 vCPUs (Intel Xeon).", "Our DFT code, r²SCAN+rVV10 single point with band energies, 2 runs (10 atoms, 25 k-points): 22 s (bands at 8 k-points) and 25 s (bands at 35 k-points) on 4 vCPUs (Intel Xeon).", "Our DFT code, r²SCAN+rVV10+SOC single point with band energies, 2 runs (10 atoms, 25 k-points): 15 s (bands at 8 k-points) and 19 s (with a search for the band edges over many further k-points) on 16 vCPUs (Intel Xeon).", "Together these used 17 vCPU-minutes."]}}